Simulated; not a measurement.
{"formula": "YFeF5", "space_group": "C2/c", "property": "band gap", "method": {"name": "HSE06, without phonons or spin–orbit coupling", "program": "dft", "known_error": "In our tests on 44 magnetic insulators of 3d metals, HSE06 missed the measured gap, mostly an edge of absorption, by 0.7 eV on average, and was usually too wide."}, "notes": ["Excitations within a partly filled d shell can absorb light far below this gap.", "Coordinates of k are in the reciprocal axes of the conventional cell.", "The remaining notes are on the crystal's structure and ground state.", "r²SCAN+U can choose the wrong magnetic order, or give one to a crystal that really has none."], "structure": {"cell": {"a": 9.003, "b": 6.804, "c": 7.532, "beta": 114.16}, "sites": [["Y", "4e", 0, 0.4492, 0.25], ["Fe", "4a", 0, 0, 0], ["F", "4e", 0, 0.1238, 0.25], ["F", "8f", 0.0094, 0.3179, 0.9645], ["F", "8f", 0.2394, 0.0263, 0.6256]], "relaxed_in": "r²SCAN+U (U = 2.5 eV on Fe)", "starting_structure": "a calculated one from the Alexandria database"}, "values": {"band_gap_eV": 4.35, "gap_type": "direct", "valence_top_at": "Γ", "conduction_bottom_at": "Γ", "least_direct_gap_eV": 4.35, "sizes_of_the_largest_moments_within_atomic_spheres_μB": {"Fe": 3.45}}, "ground_state": {"method": "r²SCAN+U", "program": "dft", "energy_above_hull_meV_per_atom": 62, "band_gap_eV": 3.64, "magnetic_order": "antiferromagnetic"}, "notes_on_the_results": {"notes": ["The valence bands are as high at the zone-boundary point k = (1, 0, 0), to within 0.01 eV."]}, "run_times": {"this_property": ["HSE06 single point with band energies (14 atoms, 30 k-points, bands at 5 k-points, spin-polarised): 45 s on 16 vCPUs (AMD EPYC)."]}}